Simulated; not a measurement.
{"formula": "CoNb2O6", "space_group": "Pbcn", "property": "relaxed structure and ground state", "method": {"name": "PBE", "program": "dft", "in_general": "The crystal is relaxed with density functional theory in a plane-wave PAW code, using PBE, a GGA functional, with spin. DFT starts from a learned potential's guess (PET-MAD or PET-OMat) where that lies near the starting structure, and from the starting structure too where the guess goes far. A few collinear magnetic orders are tried wherever a moment survives, and the relaxation keeps the starting symmetry unless such an order lowers it. All this is at 0 K, for perfectly ordered crystals, without zero-point energy, spin–orbit coupling, a Hubbard U or long-range dispersion forces."}, "caution": "Some of these results are doubtful; see the notes after them.", "structure": {"cell": {"a": 14.206, "b": 5.777, "c": 5.058}, "sites": [["Co", "4c", 0, 0.1505, 0.25], ["Nb", "8d", 0.1596, 0.3201, 0.7457], ["O", "8d", 0.0781, 0.1209, 0.9096], ["O", "8d", 0.0954, 0.3915, 0.421], ["O", "8d", 0.2447, 0.3753, 0.0765]], "relaxed_in": "PBE", "starting_structure": "a measured one from the Crystallography Open Database", "before_relaxation": {"space_group": "Pbcn", "cell": {"a": 14.148, "b": 5.712, "c": 5.045}, "sites": [["Co", "4c", 0, 0.1818, 0.25], ["Nb", "8d", 0.1616, 0.3242, 0.7445], ["O", "8d", 0.0753, 0.1153, 0.8884], ["O", "8d", 0.0952, 0.3966, 0.4329], ["O", "8d", 0.2477, 0.3762, 0.0693]]}}, "values": {"volume_Å3_per_atom": 11.53, "density_g_per_cm3": 5.45, "formation_energy_eV_per_atom": -2.221, "band_gap_eV": 0.37, "least_direct_gap_eV": 0.37, "magnetic_order": "ferromagnetic", "net_spin_moment_μB_per_formula_unit": 3.0, "largest_atomic_spin_moment_μB": 2.45}, "measured": ["Measured at an unlisted temperature: a = 14.148 Å, b = 5.712 Å and c = 5.045 Å (Weitzel, Zeitschrift für Kristallographie 144, 238, 1976; COD 8103680). The relaxed volume is 1.8% larger. In the measured cell, the relaxed fractional coordinates put every atom within 0.18 Å of its measured place."], "notes_on_the_results": {"notes": ["Relaxed CoNb₂O₆: space group Pbcn, 36 atoms in the primitive cell, 11.53 Å³ per atom, 5.45 g/cm³", "Neighbours: Co has 6 O (2 at 2.06, 2 at 2.08 and 2 at 2.13 Å) [CoO₆ octahedron, angles 82 to 98°]. Nb has 6 O at 1.83 to 2.30 Å [NbO₆ octahedron, uneven bonds, angles 77 to 106°]. O1 has 1 Nb at 1.83 Å and 2 Co at 2.06 and 2.08 Å. O2 has 2 Nb at 1.92 and 2.10 Å and 1 Co at 2.13 Å. O3 has 3 Nb (1 at 1.96, 1 at 2.09 and 1 at 2.30 Å). The shortest Co–Co distance is 3.07 Å, Nb–Nb 3.27 Å and Co–Nb 3.52 Å.", "Formation energy: −2.221 eV per atom, from ferromagnetic hcp Co (space group P6_3/mmc), bcc Nb (space group Im-3m) and O₂ molecules.", "Magnetism: undecided, since the lowest states are too close to rank with confidence. One has opposed spins and no net moment, and the results here are for another, which is ferromagnetic, with a net moment of 3.00 μB per formula unit (μ₀M = 0.337 T). The moments within atomic spheres, whose radii are about 0.4 of each atom's shortest bond and so grow with it, are Co 2.45, O1 0.07, O2 0.03 μB.", "No state is clearly lower than this one, of those found from 12 collinear starts. On the structure relaxed from parallel spins, rougher runs with fewer k-points give the states these energies in meV per Co, by the share of Co–Co pairs that are opposed: none at 3.07 Å, all at 4.76 Å, all at 5.78 Å and half at 7.63 Å, −0.6; none at 3.07 Å, none at 4.76 Å, none at 5.78 Å and all at 7.63 Å, −0.2; none at 3.07 Å, none at 4.76 Å, none at 5.78 Å and half at 7.63 Å, −0.1; parallel, 0; all at 3.07 Å, all at 4.76 Å, none at 5.78 Å and none at 7.63 Å, +11.4. With the full k-points, and relaxed only where that promised a gain, the best other state lies 0.6 meV per Co lower. That is within these runs' error, and here parallel spins are shown. The gap depends on the order: in PBE and on the same k-points, the other state, with opposed spins and no net moment, has a gap that is 0.11 eV wider. In the rougher runs, an opposed order at +2.3 meV per Co has a gap in PBE that is 0.16 eV wider than parallel spins'. The list leaves out further states, from +2.1 up.", "Band gap (PBE): 0.37 eV, direct, at Γ. Both edges belong to the minority spin."]}, "run_times": {"this_calculation": ["The learned potential PET-OMat, first guess at the structure, which DFT may not use (36 atoms): 11 s on 4 vCPUs (Intel Xeon).", "PBE single point, 7 runs (36 atoms): from 15 s (32 k-points, light settings) to 47 s (32 k-points, spin-polarised, light settings) on 4 vCPUs (AMD EPYC), summing to 3.9 min.", "PBE single point, 12 runs: from 13 s to 63 s (both of those: 36 atoms, 32 k-points, spin-polarised, light settings) on 16 vCPUs, summing to 7.5 min.", "PBE relaxation, 3 runs (36 atoms): from 15 s (100 k-points, 3 steps) to 30 s (50 k-points, 8 steps) on 16 vCPUs, summing to 69 s.", "PBE single point with band energies, 2 runs (36 atoms, 96 k-points, spin-polarised): 34 s (bands at 4 k-points) and 44 s (bands at 85 k-points) on 16 vCPUs.", "Together these used 2.9 vCPU-hours."]}}